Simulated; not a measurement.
{"formula": "Fr2AgIrF6", "space_group": "Fm-3m", "property": "refractive index and optical absorption", "method": {"name": "r²SCAN by independent particles, moved to HSE06's gap, without excitons, local fields, phonons or spin–orbit coupling", "program": "dft", "known_error": "In our tests on 54 crystals with direct gaps over 1.2 eV, it missed the refractive index measured below the gap by 3% on average, while Abbe numbers were about a quarter too high, and absorption near the edge was often only half the measured."}, "notes": ["If p, d or f levels of Ir form a band edge, spin–orbit coupling mixes them, which can brighten a weak or forbidden transition, though not one that parity forbids.", "If this gap lies between the filled and the empty d levels of Ir, excitations within that shell can absorb light far below it.", "The onsets share the error of HSE06's gap. We have no test on such crystals, and in our tests on nine compounds of Pd, Pt or Ir without moments, none an oxide, fluoride or chloride, HSE06 missed the measured gap by 0.3 eV on average, either way.", "The remaining notes are on the crystal's structure and ground state.", "Nearly all the compounds of Fr from which the hull is built are copies of like elements' compounds, so a missing competing phase is likelier than usual.", "r²SCAN puts Cu's and Ag's filled d levels too high, so such a compound's gap is typically 1 to 2 eV too narrow, and can close.", "With spin–orbit coupling a gap in r²SCAN is usually too narrow, so it needn't be nearer the real one than the gap without."], "caution": "Some of these results are doubtful; see the notes after them.", "values": {"refractive_index_at_long_wavelengths": 1.71, "electronic_permittivity": 2.92, "refractive_index_at_589_nm": 1.73, "abbe_number": 49, "onset_of_direct_absorption_at_1_per_μm_eV": 5.5, "onset_above_band_gap_eV": 2.0, "onset_of_direct_absorption_at_10_per_μm_eV": 5.6, "direct_absorption_at_589_nm_per_μm": 0, "efficiency_of_an_ideal_solar_cell_0.5_μm_thick_by_direct_absorption_percent": 0.0}, "structure": {"cell": {"a": 8.99}, "sites": [["Fr", "8c", 0.25, 0.25, 0.25], ["Ag", "4a", 0, 0, 0], ["Ir", "4b", 0.5, 0.5, 0.5], ["F", "24e", 0.2738, 0, 0]], "relaxed_in": "r²SCAN", "starting_structure": "a guess, made by putting other elements into another crystal's structure, with its cell estimated from like compounds, by learned potentials and a fit to DFT's volumes"}, "ground_state": {"method": "r²SCAN", "program": "dft", "energy_above_hull_meV_per_atom": 42, "magnetic_order": "none"}, "notes_on_the_results": {"notes": ["Every transition is moved up by 1.56 eV, which makes the least direct gap 3.52 eV, as in HSE06. That is also its band gap, to within 0.02 eV.", "The transition across r²SCAN's least direct gap, at X, is forbidden or nearly so: its Kane energy 2|p|²/m is under 0.01 eV. No transition at that point up to 3.0 eV higher has a mean Kane energy of 1 eV.", "Direct absorption that is under 1 per μm, but can still matter in a thick piece, begins at the least direct gap of 3.52 eV.", "Up to 11 eV, the mean ε₂, smoothed by 0.1 eV, has 5 peaks, of which the lowest in energy and the most prominent are 1.3 at 5.8 eV, 2.2 at 6.4 eV, 3.0 at 9.2 eV and 3.3 at 10.1 eV.", "Spin–orbit coupling, which is left out, narrows the least direct gap by 0.34 eV, and may move the onsets by as much. A solar cell's efficiency could be far from this one."]}, "run_times": {"this_property": ["HSE06 single point (10 atoms, 4×4×4 k-mesh): 8 s on 16 vCPUs (Intel Xeon).", "r²SCAN single point with independent-particle optics, 2 runs (10 atoms, 5×5×5 k-mesh): 16 s (1 k-point for the optics, 22 empty bands) and 53 s (42 empty bands, k·p interpolation between the k-points) on 4 vCPUs (Intel Xeon).", "Together these used 6.7 vCPU-minutes."]}}